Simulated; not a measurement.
{"formula": "SrCa2Ir", "space_group": "Cmcm", "property": "optical response and colour of a metal", "method": {"name": "r²SCAN", "program": "dft", "known_error": "In our tests on 21 metals, its reflectance near 633 nm missed the measured one by 4 percentage points in the median, but by 19 to 28 in copper, TiN and AuAl₂, and in an earlier test by 38 in VN."}, "notes": ["The spectrum is that of independent particles, without local fields or spin–orbit coupling. The free electrons' damping isn't calculated, but taken as 0.1 eV. The transitions between bands are smeared by 0.1 eV, and their lifetimes, which would smooth peaks and dips, are left out.", "A reflectance is a flat surface's at normal incidence, and the colour is that of its mirror reflection in daylight. They and ε are means over polarisations. The film is free-standing and has that mean ε, and the sunlight is AM1.5G. The sphere is far smaller than the wavelength, and a value for a range is a mean over photon energy. The dip is the lowest clear local minimum from 390 to 750 nm, and its place is only rough.", "The lowest plasmon is taken as the first energy at which ε₁ rises through zero with an ε₂ under 2, or under 5 if that zero is sharp. The strongest peak of energy loss can lie far higher."], "structure": {"cell": {"a": 4.271, "b": 12.529, "c": 9.312}, "sites": [["Sr", "4c", 0, 0.0737, 0.25], ["Ca", "8f", 0, 0.3417, 0.0683], ["Ir", "4c", 0, 0.7522, 0.25]], "relaxed_in": "r²SCAN", "starting_structure": "a calculated one from the Alexandria database"}, "values": {"unscreened_plasma_energy_of_free_electrons_eV": 2.85, "least_unscreened_plasma_energy_over_polarisations_eV": 2.66, "polarisation_of_plasmon_and_onset": "along b", "lowest_plasmon_eV": 6.14, "interband_onset_eV": null, "reflectance_percent": {"450 nm": 46, "550 nm": 50, "633 nm": 52, "650 nm": 52}, "permittivity_at_633_nm": {"ε1": -1.4, "ε2": 15}, "dip_in_reflectance": {"wavelength_nm": 740, "reflectance_percent": 48}, "interband_ε2": {"0.5 eV": 33, "0.75 eV": 22, "1 eV": 25, "1.25 eV": 22, "1.5 eV": 14, "2 eV": 15, "3 eV": 7.9, "5 eV": 2.9}, "plasmonic_quality_−ε1/ε2_at_633_nm": 0.09, "colour_CIELAB": {"L*": 76, "a*": 1, "b*": 4, "C*": 4}, "sunlight_absorbed_by_an_opaque_piece_percent": 48, "daylight_through_a_10_nm_film_percent": 35, "width_of_hyperbolic_range_eV": 0.0, "absorption_of_a_small_sphere_in_water_um2_per_um3": {"400 to 700 nm": 26, "700 to 1350 nm": 7.6}, "mean_interband_ε2_from_800_to_2500_nm": 22}, "ground_state": {"method": "r²SCAN", "program": "dft", "energy_above_hull_meV_per_atom": 26, "magnetic_order": "none"}, "notes_on_the_results": {"notes": ["The free electrons' plasma energy is 2.85 eV (2.8 along a, 3.1 along b and 2.7 along c). The plasmon is given for light polarised along b, where the crystal conducts best. That polarisation's ε₁ first rises through zero at 0.82 eV, but with an ε₂ of 27 that is too damped to count as a plasmon. The lowest zero that is sharp, or has little loss, is the plasmon at 6.14 eV. By axis, the lowest plasmons are: none under 8 eV (a zero at 0.67 eV is too damped) along a, 6.14 eV (a zero at 0.82 eV is too damped) along b and none under 8 eV (a zero at 0.72 eV is too damped) along c.", "For light polarised along b, the ε₂ of the transitions between bands is already over 1 at 0.3 eV, the lowest energy that is looked at, so no onset is given. A clear window, in which it stays under 1 just above the plasmon, is looked for only where the plasmon lies under 5 eV.", "At 633 nm, by axis, ε is 2.5 + 14i along a, −5.3 + 11i along b and −1.5 + 22i along c. Depending on the polarisation, it reflects 45% along a, 56% along b and 56% along c, a contrast of 11 points.", "Between 0.5 and 5 eV, a small sphere of it in water absorbs with its most prominent peak at 4.98 eV, where its cross-section for each volume is 131 μm² per μm³ and ε is −1.9 + 2.8i for the polarisation that absorbs most. The sphere's plasmon needs ε₁ near −3.5 and a small ε₂.", "From 1.49 eV to 2.33 eV, ε₁ is negative for one polarisation and positive for another, and that is the widest of several such stretches. But to count as hyperbolic it has to be larger in size than ε₂ in both, and no such range is 0.05 eV wide. Within that stretch it comes nearest at 1.72 eV, where ε is 3.8 + 12i along a, −5.4 + 13i along b and 5.1 + 17i along c."]}, "run_times": {"this_property": ["r²SCAN single point with independent-particle optics (8 atoms, 240 k-points, 120-point k-mesh for the optics, 156 bands, k·p interpolation between the k-points): 1.9 min on 4 vCPUs (AMD EPYC)."]}}